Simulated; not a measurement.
{"conductor": "Ag (fcc)", "space_group": "Fm-3m (225)", "shape": "a free-standing (111) film", "atoms_in_the_bare_cut's_repeat": "Ag17", "nominal_thickness_nm_at_r²SCAN's_lattice": 4.03, "series": ["The (111) films of Ag (fcc)"], "about": "The ballistic conductance counts the channels that are open along the current, with the atoms at rest. It's the most that this perfect periodic structure could pass, with ideal contacts, and isn't a resistivity: a real line conducts far less once it's longer than a mean free path, and roughness can scatter its surface's states most.", "method": "Plane-wave PAW DFT in VASP, in r²SCAN, PBEsol, RPBE and PBEsol+SOC, at 450 eV, with the datasets Ag, about 15 Å of vacuum and no dipole correction. The structure is r²SCAN's, and in PBEsol and RPBE it's scaled evenly to that method's own bulk volume, without being relaxed again. PBEsol+SOC adds spin–orbit coupling to PBEsol's converged potential, without further self-consistency. The self-consistent run, which gives the work function, has a Gaussian smearing of 0.06 eV, and k-points that span 96 Å or more. In its fixed potential we took the bands and their slopes at 102 k-points in r²SCAN. Our own script then continued each level linearly across its cell of that mesh, found the chemical potential at 300 K, and averaged the number of open channels over the electrons' energies. The bulk's values are calculated likewise, along the same direction. The nominal thickness is that of a layer that holds the conductor's atoms at the bulk's mean volume for an atom. The excess energy is at 0 K, over as much of the bulk crystal as its atoms make. 1 fΩ m² is 10⁻¹⁵ Ω m², and one quantum is 77.5 µS.", "structure_found_by": "It's a flat cut through the crystal. It keeps r²SCAN's bulk lattice along its plane, in the shortest repeat. PBEsol relaxed all its atoms, both as cut and from a shaken start with no symmetry. The shaken one ended no lower, to within 6 meV, so r²SCAN then relaxed the other. Longer repeats and other packings weren't searched, so it needn't be the lowest form, and a real film might reconstruct or break up. r²SCAN's relaxation has 0.1 eV of smearing, and k-points that span 40 Å or more. With those it also tried a start with parallel moments and one with mixed signs. No moment of 0.1 μB stayed that lowers the cell by 3 meV, so the final runs start with no spin.", "tests": "Our sums gave free electrons' exact conductance within 1% in one, two and three dimensions, but they can miscount at a node or a small gap, usually upwards, unless the mesh there is very fine. Several metals' bulk conductances are within about 1% of those that a second code, our DFT code, gave by another method, and CoSi's and CuAl2's within 3%. A finer mesh moved most tested bulks' by at most about 1%. In seven films, of Cu, Ru, Mo, NiAl, MoP, CoSi and NbAs, a cutoff of 600 eV, 5 Å more vacuum, denser k-points or a finer mesh for the bands moved r²SCAN's conductance by at most 1.1%, its excess energy by 0.4% and its work function by 0.03 eV (0.7%). ", "lab_check": "The conductance hasn't been checked against measurements. The work functions missed our check, on 24 clean faces of ten elements, in films of 1.5 nm or more, against Derry, Kern and Worth's recommended values (as arXiv:1902.07811 quotes them). On average r²SCAN's were 0.28 eV (5.9%) off, PBEsol's 0.20 eV (4.2%) and RPBE's 0.41 eV (8.7%), mostly too low, where our mark was 5%. Their changes between faces were 38 to 43% off, against a mark of 35%, though about 89% had the right sign.", "results": {"r²SCAN": {"ballistic_conductance_along": {"[10-1]": {"in_quanta_of_2e2_over_h_per_nm_of_width": 46.3, "per_area_of_the_cross_section_per_fOhm_m2": 0.89, "the_bulk's_per_fOhm_m2": 0.907, "over_the_bulk's": 0.981, "quanta_with_the_chemical_potential_shifted_by_eV": {"-0.2": 45.5, "-0.1": 45.9, "+0.1": 46.7, "+0.2": 47.1}, "conductivity_over_the_bulk's_if_all_states_had_one_lifetime": 0.941}, "[1-21]": {"in_quanta_of_2e2_over_h_per_nm_of_width": 43.5, "per_area_of_the_cross_section_per_fOhm_m2": 0.837, "the_bulk's_per_fOhm_m2": 0.868, "over_the_bulk's": 0.964, "quanta_with_the_chemical_potential_shifted_by_eV": {"-0.2": 42.9, "-0.1": 43.2, "+0.1": 43.8, "+0.2": 44.1}, "conductivity_over_the_bulk's_if_all_states_had_one_lifetime": 0.941}}, "density_of_states_at_the_chemical_potential_per_eV_and_atom_of_the_conductor": 0.267, "the_bulk's_density_of_states": 0.258, "work_function_eV": 4.36, "excess_energy_eV_per_atom": 0.049, "excess_energy_per_nominal_surface_J_m2": 0.91}, "PBEsol": {"lengths_scaled_by": 0.9872, "ballistic_conductance_along": {"[10-1]": {"in_quanta_of_2e2_over_h_per_nm_of_width": 46.8, "per_area_of_the_cross_section_per_fOhm_m2": 0.911, "the_bulk's_per_fOhm_m2": 0.925, "over_the_bulk's": 0.985, "quanta_with_the_chemical_potential_shifted_by_eV": {"-0.2": 45.6, "-0.1": 46.3, "+0.1": 47.0, "+0.2": 47.3}, "conductivity_over_the_bulk's_if_all_states_had_one_lifetime": 0.934}, "[1-21]": {"in_quanta_of_2e2_over_h_per_nm_of_width": 43.7, "per_area_of_the_cross_section_per_fOhm_m2": 0.851, "the_bulk's_per_fOhm_m2": 0.886, "over_the_bulk's": 0.961, "quanta_with_the_chemical_potential_shifted_by_eV": {"-0.2": 42.6, "-0.1": 43.3, "+0.1": 43.9, "+0.2": 44.1}, "conductivity_over_the_bulk's_if_all_states_had_one_lifetime": 0.934}}, "density_of_states_at_the_chemical_potential_per_eV_and_atom_of_the_conductor": 0.271, "the_bulk's_density_of_states": 0.262, "work_function_eV": 4.57, "excess_energy_eV_per_atom": 0.052, "excess_energy_per_nominal_surface_J_m2": 1.0}, "RPBE": {"lengths_scaled_by": 1.0253, "ballistic_conductance_along": {"[10-1]": {"in_quanta_of_2e2_over_h_per_nm_of_width": 45.2, "per_area_of_the_cross_section_per_fOhm_m2": 0.847, "the_bulk's_per_fOhm_m2": 0.867, "over_the_bulk's": 0.978, "quanta_with_the_chemical_potential_shifted_by_eV": {"-0.2": 44.4, "-0.1": 44.9, "+0.1": 45.6, "+0.2": 46.0}, "conductivity_over_the_bulk's_if_all_states_had_one_lifetime": 0.95}, "[1-21]": {"in_quanta_of_2e2_over_h_per_nm_of_width": 42.7, "per_area_of_the_cross_section_per_fOhm_m2": 0.801, "the_bulk's_per_fOhm_m2": 0.829, "over_the_bulk's": 0.966, "quanta_with_the_chemical_potential_shifted_by_eV": {"-0.2": 42.2, "-0.1": 42.6, "+0.1": 43.0, "+0.2": 43.2}, "conductivity_over_the_bulk's_if_all_states_had_one_lifetime": 0.95}}, "density_of_states_at_the_chemical_potential_per_eV_and_atom_of_the_conductor": 0.28, "the_bulk's_density_of_states": 0.284, "work_function_eV": 4.17, "excess_energy_eV_per_atom": 0.031, "excess_energy_per_nominal_surface_J_m2": 0.54}, "PBEsol+SOC": {"lengths_scaled_by": 0.9872, "ballistic_conductance_along": {"[10-1]": {"in_quanta_of_2e2_over_h_per_nm_of_width": 46.8, "per_area_of_the_cross_section_per_fOhm_m2": 0.911, "the_bulk's_per_fOhm_m2": 0.925, "over_the_bulk's": 0.985, "quanta_with_the_chemical_potential_shifted_by_eV": {"-0.2": 45.6, "-0.1": 46.3, "+0.1": 47.0, "+0.2": 47.3}, "conductivity_over_the_bulk's_if_all_states_had_one_lifetime": 0.934}, "[1-21]": {"in_quanta_of_2e2_over_h_per_nm_of_width": 43.7, "per_area_of_the_cross_section_per_fOhm_m2": 0.85, "the_bulk's_per_fOhm_m2": 0.885, "over_the_bulk's": 0.96, "quanta_with_the_chemical_potential_shifted_by_eV": {"-0.2": 42.5, "-0.1": 43.3, "+0.1": 43.9, "+0.2": 44.0}, "conductivity_over_the_bulk's_if_all_states_had_one_lifetime": 0.934}}, "density_of_states_at_the_chemical_potential_per_eV_and_atom_of_the_conductor": 0.272, "the_bulk's_density_of_states": 0.263}}, "agreement_on_the_conductance_per_area": {"[10-1]": {"range_across_methods_as_percent_of_their_mean": 7, "it_is": "within 3% of the bulk's in at least one method"}, "[1-21]": {"range_across_methods_as_percent_of_their_mean": 6, "it_is": "below the bulk's in every method"}}, "inside_the_film": {"about": "In r²SCAN. The shares of the conductance along [10-1] weigh each state by its projections on the atoms' spheres, which favour d orbitals.", "layers": 17, "spacings_of_the_top_layers_in_the_bulk_and_here_A": [[2.37, 2.355], [2.37, 2.35], [2.37, 2.352]], "percent_of_the_conductance_by_layer_from_the_top": [["Ag", 5.8], ["Ag", 5.8], ["Ag", 5.9], ["Ag", 5.9], ["Ag", 5.9], ["Ag", 5.9], ["Ag", 5.9], ["Ag", 5.9], ["Ag", 5.9], ["Ag", 5.9], ["Ag", 5.9], ["Ag", 5.9], ["Ag", 5.9], ["Ag", 5.9], ["Ag", 5.9], ["Ag", 5.8], ["Ag", 5.8]], "surface_states": {"about": "States with over three quarters of their weight within 5 Å of the outermost atoms. We haven't tested which of them are topological.", "percent_of_the_conductance": 0, "percent_of_the_atoms_that_lie_there": 35}}, "structure_in_r²SCAN": {"repeat_A": [[2.9027, 0.0, 0.0], [1.4514, 2.5138, 0.0]], "currents'_directions": {"[10-1]": [1.0, 0.0, 0.0], "[1-21]": [0.0, -1.0, 0.0]}, "atoms_A": [["Ag", 1.451, 0.838, 7.603], ["Ag", 0.0, 0.0, 9.959], ["Ag", 2.903, 1.676, 12.309], ["Ag", 1.451, 0.838, 14.661], ["Ag", 0.0, 0.0, 17.021], ["Ag", 2.903, 1.676, 19.376], ["Ag", 1.451, 0.838, 21.737], ["Ag", 0.0, 0.0, 24.09], ["Ag", 2.903, 1.676, 26.45], ["Ag", 1.451, 0.838, 28.81], ["Ag", 0.0, 0.0, 31.163], ["Ag", 2.903, 1.676, 33.524], ["Ag", 1.451, 0.838, 35.879], ["Ag", 0.0, 0.0, 38.239], ["Ag", 2.903, 1.676, 40.591], ["Ag", 1.451, 0.838, 42.941], ["Ag", 0.0, 0.0, 45.297]]}, "run_times": ["r²SCAN relaxation of a bulk crystal, in VASP (1 atoms): 16 s on 16 vCPUs (Intel Xeon).", "r²SCAN bands of a bulk crystal, in VASP (1 atoms): 154 s on 16 vCPUs (AMD EPYC).", "PBEsol relaxation of a bulk crystal, in VASP, 2 runs (1 atoms): 5 to 8 s each on 16 vCPUs (Intel Xeon).", "PBEsol bands of a bulk crystal, in VASP (1 atoms): 69 s on 16 vCPUs (AMD EPYC).", "RPBE relaxation of a bulk crystal, in VASP, 2 runs (1 atoms): 6 to 12 s each on 16 vCPUs (Intel Xeon).", "RPBE bands of a bulk crystal, in VASP (1 atoms): 113 s on 16 vCPUs (Intel Xeon).", "PBEsol bands with spin–orbit coupling of a bulk crystal, in VASP (1 atoms): 325 s on 16 vCPUs (Intel Xeon).", "PBEsol relaxation of a film, in VASP, 2 runs (17 atoms): 1,225 to 7,773 s each on 16 vCPUs (Intel Xeon).", "r²SCAN relaxation of a film, in VASP (17 atoms): 5,381 s on 16 vCPUs (Intel Xeon).", "r²SCAN single point of a film, in VASP, 2 runs (17 atoms): 1,569 to 1,973 s each on 16 vCPUs (Intel Xeon).", "r²SCAN bands of a film, in VASP (17 atoms): 2,521 s on 16 vCPUs (AMD EPYC).", "r²SCAN single point of a bulk crystal, in VASP (1 atoms): 225 s on 16 vCPUs (Intel Xeon).", "PBEsol bands of a film, in VASP (17 atoms): 898 s on 16 vCPUs (AMD EPYC).", "PBEsol single point of a bulk crystal, in VASP (1 atoms): 108 s on 16 vCPUs (AMD EPYC).", "RPBE bands of a film, in VASP (17 atoms): 1,809 s on 16 vCPUs (AMD EPYC).", "RPBE single point of a bulk crystal, in VASP (1 atoms): 124 s on 16 vCPUs (AMD EPYC).", "PBEsol bands with spin–orbit coupling of a film, in VASP (17 atoms): 6,292 s on 16 vCPUs (Intel Xeon)."]}